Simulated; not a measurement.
{"formula": "VRh6Pd", "space_group": "P4/mmm", "property": "plasma frequency and Fermi velocity", "method": {"name": "r²SCAN", "program": "The DFT code and BoltzTraP2 26.3.1", "known_error": "In our tests on 28 metals, its plasma frequencies missed the measured ones by 13% in the median and were mostly too high, most of all in the magnets Fe and FeSn, at 1.7 and 2.6 times the measured."}, "notes": ["BoltzTraP2 interpolated the bands from 1105 irreducible k-points. The sums over the Fermi surface are at 300 K, without spin–orbit coupling. The plasma frequency is Drude's, unscreened. All electrons are taken to have one mean free path λ, which isn't calculated. Correlations that make electrons heavier are left out."], "values": {"plasma_frequency_eV": 5.91, "rms_fermi_velocity_1e5_m_per_s": 4.4, "resistivity_times_mean_free_path_1e-16_ohm_m2": 6.71, "lowest_plasma_frequency_eV": 5.19, "highest_plasma_frequency_eV": 6.23, "resistivity_times_mean_free_path_along_best_axis_1e-16_ohm_m2": 6.15, "resistivity_times_mean_free_path_along_worst_axis_1e-16_ohm_m2": 8.19}, "structure": {"cell": {"a": 3.802, "c": 7.597}, "sites": [["V", "1a", 0, 0, 0], ["Rh", "1c", 0.5, 0.5, 0], ["Rh", "1d", 0.5, 0.5, 0.5], ["Rh", "4i", 0, 0.5, 0.2403], ["Pd", "1b", 0, 0, 0.5]], "relaxed_in": "r²SCAN", "starting_structure": "a calculated one from the Alexandria database"}, "ground_state": {"method": "r²SCAN", "program": "dft", "energy_above_hull_meV_per_atom": 27, "magnetic_order": "none"}, "notes_on_the_results": {"notes": ["The plasma frequency is 6.23 eV in the ab plane and 5.19 along c, with a root mean square of 5.91. On their own k-mesh, these sums have 0.95 states per eV and atom at the Fermi level.", "The resistivity times λ is 6.15 × 10⁻¹⁶ Ω m² in the ab plane and 8.19 along c, with a harmonic mean of 6.71."]}, "run_times": {"this_property": ["r²SCAN single point with band energies, 2 runs (8 atoms, 384 k-points): 16 s (bands at 75 k-points) and 19 s (bands at 175 k-points) on 4 vCPUs (AMD EPYC).", "r²SCAN single point with band energies, 6 runs (8 atoms, 384 k-points): from 10 s (bands at 450 k-points) to 15 s (bands at 553 k-points) on 16 vCPUs (AMD EPYC), summing to 71 s.", "BoltzTraP2, band interpolation and Boltzmann transport, 4 runs (8 atoms): from 5 s (10 bands, 75 irreducible k-points) to 17 s (13 bands, 1,105 irreducible k-points) on 4 vCPUs (Intel Xeon), summing to 35 s.", "Together these used 24 vCPU-minutes."]}}